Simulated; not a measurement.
{"formula": "YZr3", "space_group": "Pmmn", "property": "electric field gradients and quadrupole couplings", "method": {"name": "r²SCAN", "program": "dft", "known_error": "In our tests on 74 crystals, 83 quadrupole couplings of various elements lay typically 10% from the measured ones, and within 25% four times in five, though small ones can be far off."}, "notes": ["The gradients are for atoms at rest. Vzz is the tensor's principal value of largest size. A coupling is the size of eQVzz/h, for the isotope's tabulated quadrupole moment Q (Stone, IAEA, INDC(NDS)-0833, 2021). A site's number counts its element's sites in the structure's order."], "caution": "Some of these results are doubtful; see the notes after them.", "values": {"sites": {"Y": {"Vzz_1e21_V_per_m2": 5.22, "asymmetry": 0.07}, "Zr1": {"Vzz_1e21_V_per_m2": 6.01, "asymmetry": 0.48, "Vzz_axis": "along a", "isotope": "91Zr", "quadrupole_coupling_size_MHz": 25.6, "highest_NQR_line_MHz": 7.37}, "Zr2": {"Vzz_1e21_V_per_m2": 4.91, "asymmetry": 0.39, "Vzz_axis": "along a", "isotope": "91Zr", "quadrupole_coupling_size_MHz": 20.9, "highest_NQR_line_MHz": 6.1}}}, "structure": {"origin_choice": 2, "cell": {"a": 5.217, "b": 6.683, "c": 5.819}, "sites": [["Y", "2a", 0.25, 0.25, 0.1565], ["Zr", "2b", 0.25, 0.75, 0.1889], ["Zr", "4e", 0.25, 0.0052, 0.6588]], "relaxed_in": "r²SCAN", "starting_structure": "a calculated one from the Open Quantum Materials Database"}, "ground_state": {"method": "r²SCAN", "program": "dft", "energy_above_hull_meV_per_atom": 77, "magnetic_order": "none"}, "notes_on_the_results": {"notes": ["At Y, a coarser mesh of k-points may change the gradient by up to a quarter, or by 0.04 × 10²¹ V/m² where it is small."]}, "run_times": {"this_property": ["r²SCAN single point with electric field gradients, 2 runs (8 atoms): 8 s (882 k-points) and 19 s (1,980 k-points) on 16 vCPUs."]}}